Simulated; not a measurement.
{"formula": "TlMn2SbCl8", "space_group": "C2/m", "property": "Mössbauer parameters", "of": {"nucleus": "121Sb"}, "method": {"name": "r²SCAN+rVV10", "program": "dft", "known_error": "In our tests its isomer shifts missed 16 measured ones by 0.5 mm/s on average, and its quadrupole couplings missed 83 measured ones of various elements, three of them Sb's, by 10% in the median."}, "notes": ["The parameters are for atoms at rest. Velocities are for the γ ray of 37.13 keV. They are calculated without the U, on the structure and in the magnetic order that r²SCAN+U+rVV10 gave. The coupling is eQVzz, for the ground level's tabulated quadrupole moment Q of −543 mb (Stone, IAEA, INDC(NDS)-0833, 2021).", "The hyperfine field rests on the calculated magnetic order, leaves out its orbital and dipolar parts, and isn't given as a value. At Sb in Pd₂MnSb it was 15% too large (Phys. Rev. C 13, OSTI 7362589).", "The isomer shift is against InSb, from the density at the nucleus by a straight line that is fitted to the measured shifts of 16 sites. In our tests that line put InSb itself at +0.47 mm/s, and not at zero. How well it ranks similar crystals hasn't been tested.", "Spin–orbit coupling is left out, which can move the gradients at and beside Tl and Sb. In our tests it moved some heavy elements' by next to nothing, and Bi's in Bi₂Se₃ by over half.", "The gradients are those of the magnetic state, whose order, uneven filling of the orbitals or slight distortion can give a site a gradient or an asymmetry that the structure's symmetry forbids.", "The remaining notes are on the crystal's structure and ground state.", "In our tests on five chlorides and bromides, the gap in r²SCAN with a U was up to 1.5 eV too narrow.", "With spin–orbit coupling a gap in r²SCAN+U+rVV10 is usually too narrow, so it needn't be nearer the real one than the gap without.", "r²SCAN+U+rVV10 can choose the wrong magnetic order, or give one to a crystal that really has none."], "caution": "The crystal's structure or ground state is in some doubt; see the notes after the results.", "values": {"sites": {"Sb": {"isomer_shift_mm_per_s": -10.54, "quadrupole_coupling_mm_per_s": 0.39, "Vzz_1e21_V_per_m2": -0.88, "asymmetry": 0.45, "Vzz_axis": "at 42° to its shortest bond (to Cl)", "contact_hyperfine_field_T": null}}}, "structure": {"cell": {"a": 13.771, "b": 7.022, "c": 7.235, "beta": 106}, "sites": [["Tl", "2a", 0, 0, 0], ["Mn", "4i", 0.2148, 0, 0.6527], ["Sb", "2d", 0, 0.5, 0.5], ["Cl", "4i", 0.188, 0, 0.3269], ["Cl", "4i", 0.3961, 0, 0.7691], ["Cl", "8j", 0.1121, 0.246, 0.7441]], "relaxed_in": "r²SCAN+U+rVV10 (U = 1.7 eV on Mn)", "starting_structure": "a calculated one from the Alexandria database"}, "ground_state": {"method": "r²SCAN+U+rVV10", "program": "dft", "energy_above_hull_meV_per_atom": 136, "magnetic_order": "antiferromagnetic"}, "notes_on_the_results": {"notes": ["At Sb the calculation gives a contact hyperfine field of zero.", "By Löwdin's projections, Sb's valence shell holds 1.97 s and 1.88 p electrons, of which the p orbital along the axis of Vzz holds 0.62 electrons, and the two across it 0.63 each on average. These counts move charge from anions to cations, so they compare only between sites with like neighbours, and to about 0.03 electron. In our tests an imbalance of under 0.2 electron followed the gradient poorly. In a few test crystals an s electron was worth about −19 mm/s of shift, and a p electron +1.", "The remaining notes are on the crystal's structure and ground state.", "The crystal's relaxation moved far from the starting structure."]}, "run_times": {"this_property": ["r²SCAN+rVV10 single point, 2 runs (24 atoms, spin-polarised): 12 s (18 k-points) and 29 s (60 k-points) on 16 vCPUs (Intel Xeon).", "r²SCAN+rVV10 single point with electric field gradients (24 atoms, 60 k-points, spin-polarised): 60 s on 16 vCPUs (Intel Xeon).", "r²SCAN+rVV10 single point (24 atoms, 60 k-points, spin-polarised): 69 s on 16 vCPUs (Intel Xeon).", "Together these used 45 vCPU-minutes."]}}